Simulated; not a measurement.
{"formula": "CoPd6Ag", "space_group": "P4/mmm", "property": "Bader charges", "method": {"name": "r²SCAN, with Bader's analysis of the density", "program": "our DFT code", "known_error": "In our tests on over 100 crystals, our DFT code's and VASP's mean charges of an element differed by 0.01 e in the median, and by about 0.3 e at most, in perchlorates, where our DFT code's match a calculation with all the electrons."}, "notes": ["A Bader charge is not an oxidation state: in a salt it's usually smaller, and in an alloy it also counts how the atoms share the space.", "Our own script averages the atoms' charges, and gives any maximum of the density on a bond between two like atoms of a non-metal or metalloid to those atoms.", "Electrons between the atoms, as in an electride, count as an atom's unless the density has a maximum there.", "The remaining notes are on the crystal's structure and ground state.", "r²SCAN puts the magnetic metals Cr, Fe and Co too low in energy beside many of their compounds, so one that has been made can seem unstable, most of all where that element is among its competing phases.", "r²SCAN can give a metal moments that are too large, or that the real one lacks, and can choose the wrong order."], "caution": "The crystal's structure or ground state is in some doubt; see the notes after the results.", "values": {"mean_charges_e": {"Co": 0.63, "Pd": -0.13, "Ag": 0.15}, "mean_basin_volumes_Å3": {"Co": 11.0, "Pd": 15.5, "Ag": 14.9}}, "structure": {"cell": {"a": 3.903, "c": 7.815}, "sites": [["Co", "1a", 0, 0, 0], ["Pd", "1c", 0.5, 0.5, 0], ["Pd", "1d", 0.5, 0.5, 0.5], ["Pd", "4i", 0, 0.5, 0.2395], ["Ag", "1b", 0, 0, 0.5]], "relaxed_in": "r²SCAN", "starting_structure": "a calculated one from the Alexandria database"}, "ground_state": {"method": "r²SCAN", "program": "our DFT code", "energy_above_hull_meV_per_atom": 25, "magnetic_order": "antiferromagnetic", "kind_of_order_is_decided_in_this_method": false}, "notes_on_the_results": {"notes": ["The remaining notes are on the crystal's structure and ground state.", "The magnetic order is undecided, since the lowest states are too close to rank with confidence."]}, "run_times": {"this_property": ["Our DFT code, r²SCAN single point with Bader charges (16 atoms, 392 k-points, spin-polarised): 40 s on 16 vCPUs (AMD EPYC)."]}}